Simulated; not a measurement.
{"formula": "AgMg2GeSe4", "space_group": "I-42m", "property": "phonon spectrum", "method": {"name": "harmonic phonons by finite displacements in r²SCAN+rVV10", "program": "The DFT code for the forces and phonopy 4.13 for the interpolation, with our own scripts for the force constants and sums", "known_error": "Our tests against measurement had no spectrum whose electrons changed their state."}, "notes": ["Wavevectors q are in the reciprocal axes of the conventional cell."], "caution": "Some of these results are doubtful; see the notes after them.", "structure": {"cell": {"a": 6.056, "c": 11.479}, "sites": [["Ag", "2a", 0, 0, 0], ["Mg", "4d", 0, 0.5, 0.25], ["Ge", "2b", 0, 0, 0.5], ["Se", "8i", 0.2427, 0.2427, 0.3741]], "relaxed_in": "r²SCAN+rVV10", "starting_structure": "a calculated one from the Alexandria database"}, "values": {"has_imaginary_modes": null, "highest_frequency_cm-1": null, "mean_frequency_cm-1": null, "zero_point_energy_meV_per_atom": null, "vibrational_entropy_J_per_K_mol_atoms": null, "isochoric_heat_capacity_J_per_K_mol_atoms": null}, "ground_state": {"method": "r²SCAN+rVV10", "program": "dft", "energy_above_hull_meV_per_atom": 138, "magnetic_order": "ferromagnetic", "kind_of_order_is_decided_in_this_method": false}, "notes_on_the_results": {"notes": ["The spectrum isn't settled, since shifts of the atoms by about 0.003 Å changed the energy or the moments by more than harmonic forces allow.", "So the following numbers, which the forces give all the same, don't count as values. They may be far off, and show neither that the crystal is stable nor that it would distort. They were found by frozen waves at 4 distinct wavevectors, interpolated by phonopy from a superlattice that is at least 12 Å across. The lowest mode is 44i cm⁻¹ at the zone-boundary point q = (0, 0, 1).", "At Γ the optical modes are at 43 (×2), 49, 78 (×2), 92, 130, 145, 146 (×2), 161, 162, 200 (×2), 205, 263, 273 (×2), 274 and 279 (×2) cm⁻¹. The whole spectrum's top is 291 cm⁻¹.", "On the zone's boundary, where a wave doubles the cell, the lowest mode at each point is 44i cm⁻¹ at q = (0, 0, 1), 22 cm⁻¹ at q = (1/2, 1/2, 0) and 27 cm⁻¹ at q = (1/2, 0, 1/2).", "With every imaginary mode, which is 2.0% of all, taken as a real one of the same size, the sums over the zone give a mean frequency of 147 cm⁻¹, a zero-point energy of 27.4 meV per atom, and at 298 K an entropy of 41.0 and a heat capacity of 23.6 J/(K·mol of atoms). The lowest gap in the spectrum runs from 172 to 199 cm⁻¹.", "The remaining notes are on the crystal's structure and ground state.", "The magnetic order is undecided, since the lowest states are too close to rank with confidence. DFT often gives a metal weak moments that the real one lacks, so this one's may not be real."]}, "run_times": {"this_property": ["r²SCAN+rVV10 single point, 35 runs (spin-polarised): from 35 s (8 atoms, 8×8×8 k-mesh) to 12 min (16 atoms, 256 k-points) on 16 vCPUs, summing to 3.7 h.", "phonopy, phonon spectrum and thermal properties from given force constants (8 atoms): 2 s on 4 vCPUs (AMD EPYC).", "Together these used 59 vCPU-hours."]}}